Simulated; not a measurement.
{"formula": "Sr3ZrSi2O9", "space_group": "P2_1/c", "property": "band gap under pressure", "method": {"name": "r²SCAN, from cells of slightly less and more volume with the shape and atoms relaxed, at 0 K", "program": "dft", "known_error": "In our tests of r²SCAN on nine mostly stiff crystals without moments, the gap's dE/d ln V was on average 1.0 eV from the measured one and its dE/dP 7 meV per GPa, though a soft crystal's error per GPa can be many times that."}, "notes": ["The remaining notes are on the crystal's structure and ground state.", "The gap in r²SCAN is typically 20 to 30% too narrow, by our tests."], "values": {"gap_slope_with_pressure_meV_per_GPa": 35.6, "gap_slope_with_log_volume_eV": -3.69, "least_direct_gap_slope_with_log_volume_eV": -4.06, "hydrostatic_bulk_modulus_GPa": 104}, "structure": {"cell": {"a": 7.597, "b": 10.368, "c": 10.943, "beta": 91.24}, "sites": [["Sr", "4e", 0.1182, 0.1594, 0.0804], ["Sr", "4e", 0.3688, 0.0796, 0.3856], ["Sr", "4e", 0.3697, 0.6841, 0.4053], ["Zr", "4e", 0.1192, 0.5582, 0.1122], ["Si", "4e", 0.1679, 0.6271, 0.6897], ["Si", "4e", 0.4069, 0.137, 0.7966], ["O", "4e", 0.0821, 0.5074, 0.7628], ["O", "4e", 0.0889, 0.1104, 0.5078], ["O", "4e", 0.1061, 0.7302, 0.2334], ["O", "4e", 0.1462, 0.6014, 0.5453], ["O", "4e", 0.3147, 0.0051, 0.7486], ["O", "4e", 0.3259, 0.6118, 0.0176], ["O", "4e", 0.359, 0.2368, 0.2154], ["O", "4e", 0.3797, 0.6132, 0.7315], ["O", "4e", 0.3813, 0.1646, 0.9401]], "relaxed_in": "r²SCAN", "starting_structure": "a guess, made by putting other elements into another crystal's structure, and relaxing or resizing it with learned potentials"}, "ground_state": {"method": "r²SCAN", "program": "dft", "energy_above_hull_meV_per_atom": 0, "band_gap_eV": 5.15, "magnetic_order": "none"}, "notes_on_the_results": {"notes": ["With 2% less and more volume (steps of 0.02 in ln V), and the shape and atoms relaxed, the pressure changes by +2.18 and −1.97 GPa, which is a bulk modulus of 104 GPa. Each 1% of volume changes a by 0.32%, b by 0.35% and c by 0.33%, and the angles too.", "The r²SCAN gap changes by +72 meV when squeezed and by −75 meV when stretched, so dE/d ln V is −3.69 eV and dE/dP is 35.6 meV per GPa.", "The least direct gap changes by +80 meV when squeezed and by −82 meV when stretched, so its dE/d ln V is −4.06 eV and its dE/dP is 39.1 meV per GPa."]}, "run_times": {"this_property": ["r²SCAN relaxation in a fixed cell, 7 runs (60 atoms, 54 k-points): from 30 s (4 steps) to 3.0 min (5 steps) on 16 vCPUs, summing to 11 min.", "r²SCAN single point with band energies, 3 runs (60 atoms, 12 k-points): from 33 s (bands at 22 k-points) to 51 s (bands at 23 k-points) on 16 vCPUs (Intel Xeon), summing to 2.2 min.", "Together these used 3.6 vCPU-hours."]}}